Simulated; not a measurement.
{"formula": "Cu3(SeO3)2Br2", "space_group": "C2/m", "property": "effective masses", "method": {"name": "r²SCAN+rVV10 without spin–orbit coupling or phonons, as the bare bands' conductivity masses, averaged over each edge's carriers at 300 K", "program": "The DFT code and BoltzTraP2 26.3.1", "known_error": "We have no test on magnets or on bands as narrow as its holes', whose masses depend strongly on the functional, and whose real carriers often hop as small polarons."}, "notes": ["The layers lie in the ab plane.", "A carrier's mass is the harmonic mean over directions.", "The distance to the next band is the least at one k-point, among the states within 0.1 eV of the edge.", "The moments are held in their order, which a real crystal may have lost at 300 K. Another order, even of nearly the same energy, can halve or double a heavy mass.", "The remaining notes are on the crystal's structure and ground state.", "Without a U, the gap in r²SCAN+rVV10 of a compound with moments on an open d shell can be several times too narrow.", "r²SCAN+rVV10 can choose the wrong magnetic order, or give one to a crystal that really has none."], "caution": "Some of these results are doubtful; see the notes after them.", "structure": {"cell": {"a": 9.035, "b": 6.17, "c": 7.97, "beta": 108.84}, "sites": [["Cu", "2a", 0, 0, 0], ["Cu", "4i", 0.4036, 0, 0.1456], ["Se", "4i", 0.1665, 0, 0.7522], ["Br", "4i", 0.2859, 0, 0.3713], ["O", "4i", 0.3558, 0, 0.8739], ["O", "8j", 0.0882, 0.1915, 0.8648]], "relaxed_in": "r²SCAN+rVV10", "starting_structure": "a calculated one, made by putting other elements into a structure from the Materials Project or the Crystallography Open Database and relaxing it with the learned potential PET-OMat"}, "values": {"electron_mass_mₑ": 1.6, "electron_masses_by_direction_mₑ": {"along b": 0.66, "at 15° from the normal to the bc plane": 5.0, "at 15° from c": 7.0}, "electron_mass_within_layers_mₑ": 1.2, "electron_density_of_states_mass_mₑ": 2.3, "effective_density_of_conduction_states_at_300_K_per_cm3": 8.5e+19, "distance_to_the_next_conduction_band_of_its_spin_eV": 0.01, "hole_mass_mₑ": 3.3, "hole_masses_by_direction_mₑ": {"at 9° from [101]": 1.5, "along b": 6.3, "at 16° from [10−1]": 13}, "hole_mass_within_layers_mₑ": 3.5, "hole_density_of_states_mass_mₑ": 7.7, "effective_density_of_valence_states_at_300_K_per_cm3": 5.4e+20, "distance_to_the_next_valence_band_of_its_spin_eV": 0.0}, "ground_state": {"method": "r²SCAN+rVV10", "program": "dft", "energy_above_hull_meV_per_atom": 0, "magnetic_order": "antiferromagnetic"}, "notes_on_the_results": {"notes": ["The gap of these bands, 0.89 eV, is well under HSE06's, 2.73, but HSE06 can overstate the gaps of such compounds, so either may be the nearer.", "The magnetic cell is twice as large as the crystal's primitive cell. That folds the bands, so the next band can be the same one, brought from another wavevector."]}, "run_times": {"this_property": ["r²SCAN+rVV10 single point with band energies, 5 runs (26 atoms, 96 k-points, spin-polarised): from 50 s (bands at 39 k-points) to 4.3 min (bands at 320 k-points) on 16 vCPUs, summing to 12 min.", "BoltzTraP2, band interpolation and Boltzmann transport (26 atoms, 16 bands, 528 irreducible k-points): 7 s on 4 vCPUs (AMD EPYC).", "Together these used 3.1 vCPU-hours."]}}